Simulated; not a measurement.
{"material": "amorphous Si₈₆Mg₁₄ oxynitride with 6% N", "family": "silicate, aluminate and oxynitride glasses", "design": {"Al": 0, "Mg": 14, "Sr": 0, "La": 0, "Y": 0, "Sc": 0, "Ta": 0, "Ti": 0, "nitrogen": 6}, "nominal_atomic_percent": {"Si": 30.65, "Mg": 4.99, "O": 60.5, "N": 3.86}, "method": "A learned potential (a NEP fitted to r²SCAN) cooled 16 melts of about 400 atoms from 4134 K at 7 K/ps in LAMMPS. Anions were kept from pairing in the melts, and any percentage of N in the name is of the anions. The densities and neighbours are the potential's, at 300 K, over the 16 that stayed amorphous. The mean coordination counts the anions around a cation, which lie within 2.7 Å of Mg and 2.1 Å of Si, or 0.1 Å more for nitrogen. The neighbours are counted in the same way. The rest are means over small cells, which the potential quenched faster. r²SCAN in the DFT code relaxed the atoms without spin, in a cell whose volume the potential had set, and HSE06 was run on the result. A gap lies between a cell's highest filled and lowest empty levels at Γ, so tail and defect states count. The formation energy is from the elements' crystals and O₂ and N₂ molecules, with no correction. The quench is many orders of magnitude faster than any real melt's, and the glass has no hydrogen or pores, so a deposited film may be denser or lighter. This composition may crystallise, unmix or lose nitrogen when it is really melted.", "check_against_measurements": {"summary": "This method's density was compared with 56 measurements on bulk silicate, aluminate and oxynitride glasses, of which 23 were new after the potential's last refit. It was 4% low on average and 11% low at worst, in the only glass with Ta, and a change between two glasses was off by 3.7% (root mean square). Only one glass had Ti, and every one with nitrogen also had Mg, Sr, Sc, Y or La. The number density is the same quantity over the known mean mass, so it has the same errors. No deposited film was compared, and nor was any gap, formation energy or coordination number.", "properties": {"density": {"bar": "met", "least_change_taken_as_resolved": "8%"}, "number density": {"bar": "met", "least_change_taken_as_resolved": "8%"}}}, "density_g_per_cm3": {"mean": 2.345, "standard_error": 0.01}, "atoms_per_nm3": {"mean": 70.476, "standard_error": 0.304}, "mean_coordination": {"mean": 4.075, "standard_error": 0.005}, "formation_energy_ev_per_atom": {"mean": -2.767, "standard_error": 0.022}, "r2scan_gap_ev": {"mean": 4.376, "standard_error": 0.074}, "hse06_gap_ev": {"mean": 5.362, "standard_error": 0.078}, "each_glass_density_g_per_cm3": [2.349, 2.384, 2.344, 2.327, 2.438, 2.334, 2.337, 2.26, 2.329, 2.289, 2.353, 2.395, 2.348, 2.331, 2.367, 2.341], "neighbours": {"Mg": {"O": {"number": 4.222, "distance_angstrom": 2.093}, "N": {"number": 0.297, "distance_angstrom": 2.131}}, "Si": {"O": {"number": 3.67, "distance_angstrom": 1.629}, "N": {"number": 0.333, "distance_angstrom": 1.722}}}, "small_cells": {"asked": 6, "relaxed": 6, "with_hse06": 6, "whose_relaxation_ended_early": 0, "with_crystalline_order": 0}, "run_times": ["a learned potential's quench at 7 K/ps in LAMMPS, 4 melts to a run, 4 runs (399 to 401 atoms): 4,051 to 4,096 s each on 4 vCPUs (AMD EPYC).", "a learned potential's quench of 6 small cells in LAMMPS (81 atoms): 196 s on 4 vCPUs (AMD EPYC).", "r²SCAN relaxation, 6 runs (79 to 81 atoms): 19 to 72 s each on 16 vCPUs (Intel Xeon).", "r²SCAN single point, 6 runs (79 to 81 atoms): 7 to 20 s each on 16 vCPUs (Intel Xeon).", "HSE06 single point, 6 runs (79 to 81 atoms): 19 to 37 s each on 16 vCPUs (Intel Xeon)."]}